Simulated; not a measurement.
{"material": "Hf0.5Zr0.5O2 with uncompensated vacancies on 3.12% of the O sites, as a (111) film at -2% biaxial strain", "wanted": "its permittivity, stiffness and piezoelectric constants", "series": ["Hf0.5Zr0.5O2 with n uncompensated anion vacancies, in a cell of 32 formula units, as a (111) film at -2% strain: the number n changes", "Hf0.5Zr0.5O2 with 2 uncompensated anion vacancies, in a cell of 32 formula units, as a (111) film: the strain changes", "Fluorite oxides with 2 uncompensated anion vacancies, in a cell of 32 formula units, as a (111) film at -2% strain: the host changes"], "method": "Plane-wave PAW DFT in our DFT code, at 0 K, in a neutral periodic cell of 32 formula units, Hf16Zr16O62, with a smooth cutoff centred at 570 eV (510 in HSE06). Structures were searched with the learned potential PET-MAD, and relaxed on the forces of r²SCAN+rVV10. The cations are in one fixed quasi-random arrangement. Vacancies and guest anions are on the lowest sites that a search of each stress-free phase found. The search for the tetragonal phase leans against forms in which Hf and Zr lose their eighth bond, so such a form can lie lower. The film is a bulk cell with no surfaces, whose plane is held at this strain from the same composition's stress-free polar phase (positive is tensile). It can stretch and shear out of that plane. The other phases are clamped to that plane, each in the lowest of the orientations that fit it best. One that wasn't found may last in an orientation that fits less well. Values in r²SCAN, PBEsol and LDA are each relaxed again in that functional, on its own lattice. Gaps are between the last filled and the first empty level on four k-points that include Γ, after a search for lower electronic states, and HSE06's are on the r²SCAN+rVV10 structures. Optical permittivities and Born charges are by perturbation theory, on k-points that our DFT code refines. The ions' harmonic response, the stiffness and the Berry phases are by finite differences on the k-point (¼, ¼, ¼).", "definitions": "Permittivities are relative and at fixed strain, stiffnesses are at fixed field, and piezoelectric constants are the proper ones. All are those of one domain, with no part from moving walls, hopping defects or a change of phase. Axes 1, 2 and 3 are x, y and z, which lie along or near each cell's a, b and c. In the polar phase a is the long axis, and c points along the polarisation as counted from the fluorite structure. The tetragonal phase has a cell like the fluorite's, and its fourfold axis is that of its largest shift, which is usually a. d33f is along the normal of the film, with the plane across it clamped. A mean is a third of the trace. Stiffnesses are the slopes of the stress in the strained state, and C13 is that of σ3. The effective polar frequency is that at which one vibration with all the Born charges' strength would give the ions' part of the permittivity. The shifts are means along axis 3, for a field or a strain along it, and linearity is tested only there. Coordinations are Hoppe's effective ones.", "known_errors": ["Mean errors of r²SCAN+rVV10 against measurements at room temperature, with marks that were set beforehand: monoclinic and polar fluorites' static permittivity, 17% on 4 values (mark 25%); bulk yttria-stabilised zirconia's static permittivity, 21% on 4 values (mark 20%) and 44% on 1 change with doping, which misses; doped tetragonal and cubic films' static permittivity, 41% on 6 values (mark 25%), which misses; yttria-stabilised zirconia's optical permittivity, 9% on 1 value (mark 10%).", "For HfO2 and its alloys alone, the sizes were off by these amounts: static permittivity −31 to +145% (8 values).", "For ZrO2 and its alloys alone, the sizes were off by these amounts: static permittivity −11 to +27% (6 values); optical permittivity +9% (1 value).", "Laboratories differ by up to about half on these permittivities. Stiffnesses, piezoelectric constants, strained films and uncompensated vacancies weren't checked against measurements.", "Against denser k-meshes, in one or two doped cells, the semilocal permittivities, stiffnesses and e33 moved by 0.2% at most, and the shears' e by under 2%, but the one k-point splits tetragonal HfO2's two equal principal values by up to 6%.", "In 16 polar cells VASP, along our DFT code's patterns of shifts, differed on average by 2.9% in the ions' part of ε33, 3.7% in e33 and 0.6% in C33.", "In 3 doped hafnias, the standard deviation between two or three quasi-random arrangements was 0 to 2% in the monoclinic phase's mean static permittivity, 1 to 5% in the polar one's, 18 to 39% in the tetragonal one's and 7 to 43% in e33.", "In 5 doped zirconias, the standard deviation between two or three quasi-random arrangements was 0 to 1% in the monoclinic phase's mean static permittivity, 1 to 10% in the polar one's, 2 to 7% in the tetragonal one's and 3 to 32% in e33."], "doubts": ["Some of these results are doubtful; see the notes after them."], "phases": {"polar orthorhombic (Pca2₁)": {"mean_static_permittivity": {"r²SCAN+rVV10": 21.8, "r²SCAN": 22.4, "PBEsol": 23.0, "LDA": 21.8}, "static_permittivity_normal_to_the_film": {"r²SCAN+rVV10": 23.0, "r²SCAN": 23.7, "PBEsol": 24.3, "LDA": 22.8}, "static_permittivity_11_22_33": {"r²SCAN+rVV10": [19.3, 23.0, 23.1], "r²SCAN": [19.7, 23.8, 23.6], "PBEsol": [20.5, 24.8, 23.7], "LDA": [19.5, 23.4, 22.5]}, "mean_optical_permittivity": {"r²SCAN+rVV10": 5.31, "r²SCAN": 5.28, "PBEsol": 5.82, "LDA": 5.85}, "e33_C_per_m2": {"r²SCAN+rVV10": -2.4, "r²SCAN": -2.12, "PBEsol": -2.27, "LDA": -2.59}, "e31_C_per_m2": {"r²SCAN+rVV10": -1.17, "r²SCAN": -1.28, "PBEsol": -1.1, "LDA": -0.98}, "e32_C_per_m2": {"r²SCAN+rVV10": -1.72, "r²SCAN": -1.67, "PBEsol": -1.63, "LDA": -1.63}, "e15_C_per_m2": {"r²SCAN+rVV10": -0.16, "r²SCAN": -0.19, "PBEsol": -0.16, "LDA": -0.13}, "e24_C_per_m2": {"r²SCAN+rVV10": 0.7, "r²SCAN": 0.71, "PBEsol": 0.75, "LDA": 0.75}, "d33f_pm_per_V": {"r²SCAN+rVV10": -3.81, "r²SCAN": -3.95, "PBEsol": -3.65, "LDA": -3.48}, "C11_C22_C33_GPa": {"r²SCAN+rVV10": [426, 399, 342], "r²SCAN": [413, 400, 357], "PBEsol": [409, 382, 330], "LDA": [437, 398, 325]}, "C23_C13_C12_GPa": {"r²SCAN+rVV10": [129, 132, 183], "r²SCAN": [131, 128, 173], "PBEsol": [128, 131, 178], "LDA": [134, 143, 197]}, "C44_C55_C66_GPa": {"r²SCAN+rVV10": [96, 105, 143], "r²SCAN": [94, 98, 138], "PBEsol": [89, 98, 136], "LDA": [94, 107, 146]}, "gap_eV": {"r²SCAN+rVV10": 1.76, "r²SCAN": 1.73, "PBEsol": 1.43, "LDA": 1.4, "HSE06": 2.39}, "lattice_constants_A": {"r²SCAN+rVV10": [5.2, 5.008, 5.006], "r²SCAN": [5.213, 5.02, 5.025], "PBEsol": [5.192, 5.003, 5.001], "LDA": [5.15, 4.966, 4.954]}, "what_explains_them_in_r²SCAN+rVV10": {"angles_deg": [88.5, 88.6, 88.6], "volume_per_cation_site_A3": 32.56, "density_g_per_cm3": 8.458, "by_element": {"Hf": {"coordination": 6.7, "bond_A": 2.118, "bader_charge_e": 2.71, "mean_born_charge_e": 5.29, "shift_against_O_pm_per_MV_per_cm": 0.7, "shift_against_O_pm_per_percent_of_strain": -1.5}, "Zr": {"coordination": 6.4, "bond_A": 2.126, "bader_charge_e": 2.55, "mean_born_charge_e": 5.12, "shift_against_O_pm_per_MV_per_cm": 0.76, "shift_against_O_pm_per_percent_of_strain": -1.67}, "O": {"coordination": 3.4, "bond_A": 2.12, "bader_charge_e": -1.36, "mean_born_charge_e": -2.69}}, "mean_stress_in_the_plane_GPa": -8.5, "anions'_mean_polar_shift_A": 0.32, "vacancies'_and_guest_anions'_sites": [{"what": "anion vacancy", "bonded_sites": ["Zr", "Zr", "Zr", "Zr"], "nearest_vacancy_A": 3.5}, {"what": "anion vacancy", "bonded_sites": ["Hf", "Zr", "Zr", "Zr"], "nearest_vacancy_A": 3.5}], "effective_polar_frequency_per_cm": 329, "ions'_part_of_the_permittivity_33": {"linear": 17.9, "between fields of ±1 MV/cm": 17.9}, "with_the_ions_clamped": {"e33_C_per_m2": 0.64, "C33_GPa": 439}, "ions'_part_of_e33_C_per_m2": {"linear": -3.03, "between strains of ±0.5%": -3.04}}}, "tetragonal (P4₂/nmc)": {"orientation": "It has its fourfold axis at about 55° to the film's normal.", "mean_static_permittivity": {"r²SCAN+rVV10": 41.6, "r²SCAN": 26.3, "PBEsol": 39.0, "LDA": 59.9}, "static_permittivity_normal_to_the_film": {"r²SCAN+rVV10": 52.7, "r²SCAN": 23.9, "PBEsol": 45.0, "LDA": 95.2}, "static_permittivity's_principal_values": {"r²SCAN+rVV10": [17.6, 39.2, 67.9], "r²SCAN": [16.5, 28.9, 33.4], "PBEsol": [18.7, 41.4, 57.0], "LDA": [19.5, 37.0, 123.1]}, "mean_optical_permittivity": {"r²SCAN+rVV10": 5.33, "r²SCAN": 5.2, "PBEsol": 5.85, "LDA": 5.99}, "gap_eV": {"r²SCAN+rVV10": 1.27, "r²SCAN": 1.31, "PBEsol": 0.97, "LDA": 0.83, "HSE06": 1.87}, "lattice_constants_A": {"r²SCAN+rVV10": [5.195, 5.048, 5.048], "r²SCAN": [5.276, 5.112, 5.114], "PBEsol": [5.184, 5.044, 5.044], "LDA": [5.106, 4.996, 4.995]}, "share_of_Hf_and_Zr_with_eight_bonds_of_those_that_vacancies_allow": {"r²SCAN+rVV10": 0.75, "r²SCAN": 0.04, "PBEsol": 0.71, "LDA": 1.0}, "what_explains_them_in_r²SCAN+rVV10": {"angles_deg": [87.6, 88.3, 88.2], "volume_per_cation_site_A3": 33.03, "density_g_per_cm3": 8.337, "by_element": {"Hf": {"coordination": 6.4, "bond_A": 2.119, "bader_charge_e": 2.73, "mean_born_charge_e": 5.34, "shift_against_O_pm_per_MV_per_cm": 7.72}, "Zr": {"coordination": 6.3, "bond_A": 2.144, "bader_charge_e": 2.55, "mean_born_charge_e": 5.09, "shift_against_O_pm_per_MV_per_cm": 5.21}, "O": {"coordination": 3.3, "bond_A": 2.131, "bader_charge_e": -1.36, "mean_born_charge_e": -2.69}}, "mean_stress_in_the_plane_GPa": -3.2, "anions'_mean_tetragonal_shift_along_a_b_c_A": [0.28, 0.02, 0.0], "vacancies'_and_guest_anions'_sites": [{"what": "anion vacancy", "bonded_sites": ["Hf", "Zr", "Zr", "Zr"], "nearest_vacancy_A": 4.4}, {"what": "anion vacancy", "bonded_sites": ["Zr", "Zr", "Zr", "Zr"], "nearest_vacancy_A": 4.4}], "effective_polar_frequency_per_cm": 218, "ions'_part_of_the_permittivity_33": {"linear": 45.7, "between fields of ±1 MV/cm": 151.5}}}, "monoclinic (P2₁/c)": {"not_found": "It relaxed to a structure nearer to the tetragonal phase. It ended 0.33 Å rms from the pure tetragonal phase, with 0 atoms over 0.7 Å from its sites, and 43% of the way to the monoclinic phase."}}, "changes": {"from": "Hf0.5Zr0.5O2 with uncompensated vacancies on 3.12% of the O sites, as a (111) film at 0% biaxial strain", "the polar phase's static permittivity normal to the film": {"r²SCAN+rVV10": 0.1, "r²SCAN": 0.1, "PBEsol": 0.1, "LDA": 0.1, "methods_agree_on_the_sign": "too close to tell"}, "the polar phase's e33, in C/m²": {"r²SCAN+rVV10": -0.55, "r²SCAN": -0.45, "PBEsol": -0.5, "LDA": -0.61, "methods_agree_on_the_sign": "yes"}, "the polar phase's d33 with its plane clamped, in pm/V": {"r²SCAN+rVV10": -1.16, "r²SCAN": -1.19, "PBEsol": -1.17, "LDA": -1.19, "methods_agree_on_the_sign": "yes"}, "the tetragonal phase's static permittivity normal to the film, with its fourfold axis at about 55° to the film's normal": {"r²SCAN+rVV10": -14.1, "r²SCAN": -61.7, "PBEsol": -25.0, "LDA": 44.6, "methods_agree_on_the_sign": "no"}}, "r²SCAN+rVV10_structure_of_the_polar_phase": {"cell_A": [[10.399, 0.134, 0.125], [0.114, 10.014, 0.125], [0.114, 0.134, 10.011]], "fractional_positions": {"Hf": "0.9849 0.9934 0.9994; 0.9841 0.9910 0.4995; 0.0178 0.7595 0.2513; 0.9859 0.4916 0.4966; 0.0166 0.2587 0.7517; 0.7337 0.7581 0.5002; 0.7328 0.2599 0.5001; 0.5165 0.7578 0.7504; 0.5171 0.7590 0.2509; 0.4846 0.4920 0.9984; 0.4842 0.4923 0.4996; 0.5156 0.2596 0.7502; 0.2655 0.9901 0.2495; 0.2337 0.7615 0.9998; 0.2339 0.7603 0.5007; 0.2324 0.2604 0.0010", "Zr": "0.0161 0.7569 0.7515; 0.9873 0.4919 0.0049; 0.0133 0.2605 0.2530; 0.7652 0.9893 0.7483; 0.7666 0.9884 0.2513; 0.7344 0.7586 0.0008; 0.7670 0.4890 0.7502; 0.7657 0.4904 0.2477; 0.7326 0.2569 0.9989; 0.4839 0.9920 0.9987; 0.4847 0.9918 0.5001; 0.5157 0.2582 0.2516; 0.2648 0.9902 0.7486; 0.2659 0.4900 0.7486; 0.2667 0.4922 0.2490; 0.2305 0.2583 0.4975", "O": "0.8701 0.8553 0.8762; 0.8808 0.8511 0.6237; 0.8718 0.8500 0.3764; 0.8827 0.8515 0.1248; 0.9354 0.5845 0.8105; 0.8151 0.5835 0.5600; 0.9429 0.5814 0.3093; 0.8137 0.5815 0.0617; 0.8723 0.3529 0.8821; 0.8817 0.3502 0.6239; 0.8694 0.3521 0.3707; 0.9353 0.0872 0.8134; 0.8134 0.0855 0.5620; 0.9368 0.0824 0.3134; 0.8150 0.0866 0.0671; 0.6182 0.8933 0.8736; 0.6315 0.8936 0.6248; 0.6188 0.8937 0.3744; 0.6314 0.8950 0.1247; 0.6869 0.6624 0.8142; 0.5648 0.6607 0.5648; 0.6906 0.6664 0.3139; 0.5640 0.6600 0.0664; 0.6177 0.3950 0.8733; 0.6314 0.3952 0.6243; 0.6174 0.3947 0.3747; 0.6361 0.3930 0.1243; 0.6863 0.1631 0.8127; 0.5633 0.1631 0.5642; 0.6867 0.1620 0.3171; 0.5618 0.1613 0.0647; 0.3700 0.8524 0.8747; 0.3815 0.8500 0.6242; 0.3697 0.8526 0.3746; 0.3805 0.8517 0.1248; 0.4364 0.5849 0.8132; 0.3156 0.5877 0.5645; 0.4386 0.5864 0.3133; 0.3139 0.5869 0.0612; 0.3700 0.3523 0.8757; 0.3820 0.3523 0.6239; 0.3653 0.3570 0.3754; 0.3827 0.3531 0.1230; 0.4361 0.0853 0.8101; 0.3120 0.0829 0.5609; 0.4347 0.0850 0.3115; 0.3114 0.0866 0.0637; 0.1187 0.8963 0.8748; 0.1310 0.8945 0.6242; 0.1201 0.8962 0.3739; 0.1315 0.8984 0.1254; 0.1880 0.6637 0.8163; 0.0644 0.6608 0.5629; 0.1868 0.6621 0.3189; 0.0649 0.6659 0.0659; 0.1199 0.3953 0.8731; 0.1298 0.3975 0.6170; 0.1307 0.3955 0.1315; 0.1880 0.1652 0.8137; 0.0622 0.1595 0.5670; 0.1873 0.1659 0.3117; 0.0598 0.1674 0.0576"}}, "notes_on_the_results": {"doubts": ["In r²SCAN+rVV10, r²SCAN and PBEsol the tetragonal cell has distorted with the cell's own period, and only 4 to 75% of the Hf and Zr that could have eight bonds keep them. That can halve its permittivity. The other methods are in a less distorted form.", "The tetragonal phase's ions don't respond linearly to fields of ±1 MV/cm in r²SCAN+rVV10, so its linear values may hold only for much smaller ones.", "The methods disagree widely on the tetragonal phase's mean static permittivity: from 26.3 to 59.9.", "The tetragonal phase's atoms moved further after its cell was relaxed, which leaves a stress of 1.1 GPa in r²SCAN+rVV10 and 1.7 GPa in PBEsol."]}, "run_times": ["one phase's search with PET-MAD, and its r²SCAN+rVV10 relaxations in our DFT code, 3 runs (96 atoms): 60 to 85 s each on 4 vCPUs (AMD EPYC).", "r²SCAN+rVV10 single points in our DFT code with a vacancy on each distinct site, and relaxations with steps from PET-MAD, 4 runs (94 to 95 atoms): 2,392 to 3,809 s each on 4 vCPUs (AMD EPYC).", "r²SCAN+rVV10 single points in our DFT code with a vacancy on each distinct site, and relaxations with steps from PET-MAD, 2 runs (94 atoms): 1,527 to 1,548 s each on 8 vCPUs (AMD EPYC).", "one phase's r²SCAN+rVV10 relaxations in our DFT code as a clamped film, with starts and steps from PET-MAD, 3 runs (94 atoms): 239 to 593 s each on 8 vCPUs (AMD EPYC).", "r²SCAN+rVV10 relaxations and responses to fields and strains, for 2 phases, in our DFT code (94 atoms): 2,519 s on 16 vCPUs (AMD EPYC).", "the phases relaxed again in r²SCAN, in our DFT code, with steps from PET-MAD (94 atoms): 919 s on 8 vCPUs (Intel Xeon).", "r²SCAN relaxations and responses to fields and strains, for 2 phases, in our DFT code (94 atoms): 2,731 s on 16 vCPUs (Intel Xeon).", "the phases relaxed again in PBEsol, in our DFT code, with steps from PET-MAD (94 atoms): 481 s on 8 vCPUs (Intel Xeon).", "PBEsol relaxations and responses to fields and strains, for 2 phases, in our DFT code (94 atoms): 2,986 s on 16 vCPUs (Intel Xeon).", "the phases relaxed again in LDA, in our DFT code, with steps from PET-MAD (94 atoms): 282 s on 8 vCPUs (AMD EPYC).", "LDA relaxations and responses to fields and strains, for 2 phases, in our DFT code (94 atoms): 1,392 s on 16 vCPUs (Intel Xeon).", "HSE06 single points in our DFT code, with a search for lower electronic states (94 atoms): 1,495 s on 16 vCPUs (AMD EPYC)."]}